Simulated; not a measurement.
{"formula": "Cd3ZnBr8", "space_group": "R-3m", "property": "refractive index and optical absorption", "method": {"name": "r²SCAN+rVV10 by independent particles, moved to HSE06's gap, without excitons, local fields, phonons or spin–orbit coupling", "program": "dft", "known_error": "In our tests on 54 crystals with direct gaps over 1.2 eV, it missed the refractive index measured below the gap by 3% on average, while Abbe numbers were about a quarter too high, and absorption near the edge was often only half the measured."}, "notes": ["Local fields would lower the index and the absorption most for light polarised perpendicular to its layers. In our tests on four layered semiconductors, that index less the one within the layers was 0.2 to 0.6 too high, so a large birefringence may be half the real one, and a small one many times too small or of the wrong sign.", "The onsets rest on HSE06's gap, which is too narrow in such halides, and leave out excitons, which lower a real edge and so take back part of that error. In our tests on five, that gap lay from 1.5 eV under the measured edge of absorption to 0.3 above it.", "The remaining notes are on the crystal's structure and ground state.", "The gap of a halide in r²SCAN+rVV10 is typically 25 to 35% too narrow, by our tests."], "caution": "Some of these results are doubtful; see the notes after them.", "values": {"refractive_index_at_long_wavelengths": 2.0, "electronic_permittivity": 4.0, "refractive_index_at_589_nm": 2.05, "refractive_index_at_589_nm_by_polarisation": {"across c": 2.07, "along c": 2.03}, "birefringence_at_long_wavelengths": 0.039, "birefringence_at_589_nm": 0.043, "abbe_number": 27, "onset_of_direct_absorption_at_1_per_μm_eV": 4.36, "onset_above_band_gap_eV": 0.26, "onset_of_direct_absorption_at_10_per_μm_eV": 5.01, "direct_absorption_at_589_nm_per_μm": 0, "efficiency_of_an_ideal_solar_cell_0.5_μm_thick_by_direct_absorption_percent": 0.0}, "structure": {"cell": {"a": 7.847, "c": 18.841}, "sites": [["Cd", "9d", 0.5, 0, 0.5], ["Zn", "3b", 0, 0, 0.5], ["Br", "6c", 0, 0, 0.2503], ["Br", "18h", 0.1589, 0.8411, 0.5811]], "relaxed_in": "r²SCAN+rVV10", "starting_structure": "a calculated one from the Alexandria database"}, "ground_state": {"method": "r²SCAN+rVV10", "program": "dft", "energy_above_hull_meV_per_atom": 18, "magnetic_order": "none"}, "notes_on_the_results": {"notes": ["Every transition is moved up by 0.64 eV, which makes the least direct gap 4.15 eV, as in HSE06. The band gap in HSE06 is 4.10 eV, and without phonons nothing is absorbed between the two.", "The transition across r²SCAN+rVV10's least direct gap, at Γ, is forbidden or nearly so: its Kane energy 2|p|²/m is under 0.01 eV. The first transition at that point whose mean Kane energy is 1 eV or more lies 0.17 eV higher.", "Some polarisation reaches 1 per μm at 4.31 eV, and at 4.53 eV all of them do, a spread of 0.21 eV. By axis, it is first reached at 4.53 eV across c and 4.31 eV along c.", "Up to 11 eV, the mean ε₂, smoothed by 0.1 eV, has peaks of 6.9 at 6.5 eV, 7.2 at 8.0 eV and 5.7 at 10.2 eV.", "Spin–orbit coupling, which is left out, narrows the least direct gap by 0.16 eV, and may move the onsets by as much."]}, "run_times": {"this_property": ["HSE06 single point with band energies (12 atoms, 16 k-points, bands at 4 k-points): 8 s on 16 vCPUs (AMD EPYC).", "r²SCAN+rVV10 single point with independent-particle optics (12 atoms, 4×4×4 k-mesh, 124 bands, k·p interpolation between the k-points): 55 s on 4 vCPUs (Intel Xeon).", "r²SCAN+rVV10 single point with independent-particle optics (12 atoms, 4×4×4 k-mesh, 1 k-point for the optics, 30 empty bands): 31 s on 4 vCPUs (Intel Xeon).", "Together these used 7.9 vCPU-minutes."]}}